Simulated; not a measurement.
{"formula": "Co(BF4)F", "space_group": "C2/c", "property": "surface energy and band edges", "of": {"face": "(0 0 1)", "termination": "half a plane of Co, with F at 0.65 Å beneath it as cut"}, "method": {"name": "r²SCAN+U (U = 2.3 eV on Co) on a slab, with HSE06 for the band edges that are marked so", "program": "dft", "known_error": "Magnets with a gap are untested, and on ten faces of other crystals ionisation energies were on average 0.8 eV too low in r²SCAN and 0.4 eV off in HSE06, and up to 1.7 and 1.1 too low. No slab in those tests had a U."}, "notes": ["The slab was started in the crystal's magnetic order, and no other was tried at the face.", "The band edges are the crystal's own, and leave out the face's states in the gap.", "The moments are sizes, for each element's outermost atoms, however deep those lie. Each is within a sphere whose radius is about 0.4 of its atom's shortest bond, so a change in that bond at the face changes the value by that alone.", "The cut leaves half of one plane on each side, and a face that ends in a whole plane can have very different values.", "The cut breaks 10.7 Co–F (1.92 to 2.13 Å) bonds per nm², for the two new faces together.", "The slab is bare and stoichiometric. A learned potential (PET-OMat) chose its cut and starting positions, from which r²SCAN+U relaxed it, with its middle held. A reconstruction may have been missed.", "The remaining notes are on the crystal's structure and ground state.", "In our tests on five chlorides and bromides, the gap in r²SCAN with a U was up to 1.5 eV too narrow. We have tested no fluoride, whose gap may be several eV too narrow.", "r²SCAN+U can choose the wrong magnetic order, or give one to a crystal that really has none."], "caution": "Some of these results are doubtful; see the notes after them.", "structure": {"cell": {"a": 6.788, "b": 8.25, "c": 7.151, "beta": 116.93}, "sites": [["Co", "4a", 0, 0, 0], ["B", "4e", 0, 0.3279, 0.25], ["F", "4e", 0, 0.9159, 0.25], ["F", "8f", 0.0903, 0.2302, 0.1478], ["F", "8f", 0.1658, 0.4259, 0.3982]], "relaxed_in": "r²SCAN+U (U = 2.3 eV on Co)", "starting_structure": "a guess, made by putting other elements into another crystal's structure, and relaxing or resizing it with learned potentials", "slab": {"atoms": 84, "thickness_A": 19.1, "surface_cell": {"a": 6.79, "b": 8.25, "gamma": 90.0}}}, "values": {"surface_energy_J_per_m2": 0.42, "ionisation_energy_eV": 7.93, "electron_affinity_eV": 4.2, "ionisation_energy_hse06_eV": 8.55, "electron_affinity_hse06_eV": 3.53, "gap_at_face_eV": 3.62, "empty_surface_states_below_conduction_bottom_eV": 0.1, "tensile_surface_stress_averaged_over_directions_N_per_m": 0.3, "outer_atoms_move_out_from_slab_middle_A": {"Co": -1.55}, "moment_within_spheres_of_topmost_atoms_μB": {"Co": 2.55}, "their_moment_within_spheres_in_the_crystal_μB": {"Co": 2.58}}, "ground_state": {"method": "r²SCAN+U", "program": "dft", "energy_above_hull_meV_per_atom": 0, "magnetic_order": "antiferromagnetic"}, "notes_on_the_results": {"notes": ["Relaxing forms new Co–F bonds of 1.90 Å in place of severed ones.", "It moves Co atoms by up to 2.1 Å, so the values are of a face that has rearranged, and may no longer end as it was cut.", "In HSE06 the crystal and the slab may have their open shells in different states, so its band edges are less sure.", "In the slab's middle, the orbitals that have a U started from the crystal's own filling. Near its faces they went on from a thinner slab's, which had started from that too. The free atoms were slightly shaken. Some or all of the outer Co ions ended in another filling than the crystal's. The outer ions' other fillings weren't searched, and one may lie lower."]}, "run_times": {"this_property": ["The learned potential PET-OMat, first guess at the structure, which DFT may not use (28 atoms): 13 s on 4 vCPUs (AMD EPYC).", "The learned potential PET-OMat, screening and relaxations of candidate slabs, 4 runs: from 92 s (at most 96 atoms, 1 face) to 13 min (at most 200 atoms, 7 faces) on 16 vCPUs (AMD EPYC), summing to 23 min.", "r²SCAN+U relaxation in a fixed cell, 9 runs (spin-polarised): from 44 s (28 atoms, 30 k-points, 5 steps) to 9.9 min (140 atoms, 6 k-points, cell with vacuum, 7 steps) on 16 vCPUs (AMD EPYC), summing to 35 min.", "r²SCAN+U single point, 12 runs (spin-polarised): from 10 s (28 atoms, 36 k-points) to 2.4 min (140 atoms, 6 k-points, cell with vacuum) on 16 vCPUs (AMD EPYC), summing to 9.6 min.", "r²SCAN+U single point with band energies, 4 runs (spin-polarised): from 8 s (28 atoms, 3×3×3 k-mesh, bands at 1 k-point) to 6.2 min (140 atoms, 6 k-points, bands at 17 k-points, cell with vacuum) on 16 vCPUs (AMD EPYC), summing to 11 min.", "r²SCAN+U single point with band energies (28 atoms, 20 k-points, bands at 1 k-point, spin-polarised): 16 s on 4 vCPUs (AMD EPYC).", "HSE06 single point with band energies (28 atoms, 20 k-points, bands at 3 k-points, spin-polarised): 52 s on 16 vCPUs (AMD EPYC).", "HSE06 single point (84 atoms, 4 k-points, spin-polarised, cell with vacuum): 4.9 h on 32 vCPUs (AMD EPYC).", "HSE06 single point, 2 runs (56 atoms, 4 k-points, spin-polarised, cell with vacuum): 91 min to 1.8 h each on 16 vCPUs (AMD EPYC).", "Together these used 232 vCPU-hours.", "These runs were for 3 cuts of its faces together."]}}